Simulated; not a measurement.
{"material": "amorphous SiO₂/largely crystalline HfO₂ with an oxide layer of 50% Sr and 50% V", "family": "dipole layers between amorphous silica and largely crystalline hafnia", "design": {"dopant": "V", "codopant": "Sr", "share": 50}, "added_cations_1e14_per_cm2": {"Sr": 3.63, "V": 3.63}, "method": "Learned potentials made this structure. NEP89 quenched the two films, and PET-MAD relaxed them, and then, with every mass set to 25 u, melted the middle of the stack at 5000 K, held it at 3200 K for 4.5 ps, cooled it to 1400 K in 9 ps and then to 100 K, and relaxed it. r²SCAN at 500 eV (PAW, Γ point, dipole correction) then relaxed it for up to 12 steps, towards 0.12 eV/Å. Atoms tagged 0 stayed where the potentials put them, and those tagged 2 moved as one body. The undoped stacks' and crystalline oxides' values were calculated beforehand in the DFT code, with the same PAW files. A threshold shift is the vacuum step of a blank, which is the same stack with a layer of HfO₂, less this stack's.", "check_against_measurements": "This method missed its check: for six elements, differences between mean shifts were 0.32 V off, where 0.25 was allowed and predicting no change gives 0.44. That supports a large change's direction, and not its size. The other quantities are unchecked. Measured with Sr alone, in other stacks: the most negative of five caps of unknown dose (Kirsch et al., Applied Physics Letters, 2008), whose shifts were 0.25 to 0.6 V in size (Sivasubramani et al., VLSI Symposium 2007). No measured shift was compared for V.", "limits": "There is no silicon channel, gate metal or fixed charge, and the layer was put at the interface by hand. The potentials have no explicit long-range electrostatics. PET-MAD's energies favour large dipoles more than r²SCAN's do, so it probably exaggerates differences between layers. The slab's free faces can set its gap. The melt's height is fixed by an assumed volume for each oxide, which the added thickness mostly repeats.", "note": "This is one small glass. Its step scatters from glass to glass by 0.6 to 1.2 V, depending on the layer, so only the mean of many is a prediction. A state's shares are as the DFT code divides it among the atoms, and another division would give other shares.", "zero_of_the_shifts": "The blank only adds HfO₂ to HfO₂, which should shift nothing, yet its vacuum step lies 0.26 ± 0.05 V from that of the stack with no layer, for an unknown cause. So the zero of these shifts is unsure by about that much, and those from the blank were mostly more negative than the measured ones.", "threshold_shift_of_all_cells_V": {"mean": -0.648, "standard_error": 0.08, "cells": 126, "mean_from_the_stack_with_no_layer": -0.387}, "r2SCAN": {"vacuum_step_hafnia_less_silica_eV": -0.143, "slab_gap_eV": 1.654, "highest_filled_state_shares": {"Si": 0.0, "O": 0.94, "Hf": 0.05, "V": 0.0, "Sr": 0.0}, "lowest_empty_state_shares": {"Si": 0.0, "O": 0.24, "Hf": 0.04, "V": 0.72, "Sr": 0.0}, "threshold_shift_V": -1.689, "largest_force_left_eV_per_angstrom": 0.082, "dopants": {"Sr": {"effective_coordination_number": 5.26, "oxygen_bond_angstrom": 2.526, "share_of_its_oxygens_on_Si": 0.3, "share_of_its_oxygens_on_Hf": 0.65}, "V": {"effective_coordination_number": 4.09, "oxygen_bond_angstrom": 1.728, "share_of_its_oxygens_on_Si": 0.0, "share_of_its_oxygens_on_Hf": 0.73}}, "Si_O_Si_bridges": 43, "oxygens_on_one_Si": 10, "O_O_bonds": 0}, "structure_from_the_learned_potentials": {"cell_angstrom": [10.5, 10.5, 30.0], "elements": "Si O O O O Si O Si O O O O O O O O Si O O O O Si Si O Si Si Si Si O O O O O O O O O Si O O O Si Si O O O Si O Si Si Si Si O O Si O O O O O O O Si Si O O Si Si O Si O O Hf O O O Hf O O Hf O Hf Hf Hf O O O Hf Hf Hf O O O O O O O O O O O Hf O Hf Hf O O O Hf Hf O Hf O Hf O O O O O Hf Hf O O O O O Hf O O O O Hf Hf O Hf O O O O O O O Hf Hf V Sr O Sr O O O V Sr O O O O V V O O Sr O O O O", "tags": "1111100110011010000000000111011101111111110010011001101101101011000000012121111111212112121212121221222211211111112122222122211122122111222212221111111111111111111111", "positions_angstrom": [[2.534, 9.662, 10.946], [8.098, 3.476, 13.564], [10.446, 0.946, 16.078], [2.221, 8.268, 10.194], [4.008, 10.31, 10.637], [8.188, 0.898, 6.996], [1.486, 5.811, 5.347], [3.705, 5.197, 12.536], [0.892, 7.169, 12.152], [5.612, 6.841, 7.343], [10.018, 4.666, 8.606], [8.92, 3.12, 11.038], [1.568, 8.114, 14.563], [2.063, 1.444, 7.967], [8.85, 9.001, 10.529], [3.98, 1.221, 6.018], [5.26, 0.381, 6.589], [0.76, 6.857, 7.662], [5.217, 0.581, 8.189], [10.128, 4.132, 6.1], [8.543, 2.496, 7.322], [6.962, 6.324, 8.142], [1.515, 7.2, 6.256], [6.756, 0.891, 6.184], [4.861, 9.972, 9.298], [1.942, 6.881, 10.961], [9.948, 1.895, 10.976], [0.31, 2.492, 15.788], [9.312, 0.175, 6.021], [6.288, 3.135, 10.494], [8.672, 6.122, 14.705], [5.193, 4.921, 11.984], [3.102, 7.544, 6.47], [10.049, 9.138, 13.021], [4.572, 7.173, 15.932], [2.177, 9.491, 12.5], [6.31, 9.54, 9.95], [1.021, 3.53, 12.838], [1.516, 0.184, 10.289], [10.258, 1.602, 9.413], [6.367, 5.644, 9.503], [4.475, 5.596, 15.538], [1.259, 4.335, 6.06], [4.125, 8.691, 8.604], [1.472, 5.719, 9.967], [7.865, 5.227, 7.276], [2.407, 1.551, 6.336], [7.418, 9.48, 12.728], [1.016, 8.48, 13.107], [0.943, 5.465, 8.483], [9.067, 4.085, 7.355], [7.786, 9.148, 9.31], [1.575, 2.575, 16.823], [0.387, 9.993, 7.886], [8.842, 9.634, 12.054], [0.86, 2.971, 14.343], [1.448, 0.438, 5.64], [9.102, 0.728, 11.735], [3.34, 6.486, 11.629], [7.754, 7.709, 8.575], [0.774, 2.294, 11.814], [8.077, 10.421, 8.341], [8.771, 4.189, 12.247], [6.362, 4.661, 10.82], [0.643, 8.482, 5.703], [5.111, 9.277, 6.264], [0.287, 9.986, 6.263], [4.492, 8.036, 7.148], [2.027, 2.975, 5.603], [0.948, 0.635, 8.887], [1.867, 4.512, 7.563], [2.497, 4.108, 12.478], [8.518, 9.732, 23.115], [8.9, 6.412, 21.023], [4.638, 9.725, 24.601], [9.442, 4.581, 19.062], [9.656, 8.196, 20.4], [10.134, 1.831, 18.835], [10.151, 7.635, 16.727], [3.026, 8.515, 15.786], [5.831, 9.939, 20.15], [4.14, 1.002, 20.397], [0.684, 0.97, 24.212], [3.153, 3.237, 17.884], [7.403, 0.983, 22.832], [0.922, 7.179, 19.42], [8.572, 9.754, 20.992], [5.935, 0.978, 24.225], [7.805, 4.304, 15.341], [3.276, 6.216, 23.121], [8.339, 7.777, 18.926], [1.829, 9.718, 24.639], [6.95, 4.008, 19.265], [4.638, 6.219, 24.602], [3.4, 6.461, 20.92], [1.83, 6.215, 24.64], [1.888, 4.434, 18.842], [7.083, 6.231, 24.653], [1.833, 2.716, 24.638], [8.578, 2.504, 20.93], [4.688, 4.475, 22.637], [0.686, 7.968, 24.216], [4.684, 0.973, 22.64], [0.685, 4.468, 24.215], [0.931, 0.701, 17.888], [4.83, 1.904, 18.502], [4.641, 2.727, 24.594], [7.537, 8.206, 15.866], [7.446, 0.96, 20.496], [2.961, 6.135, 18.991], [5.99, 5.097, 15.173], [8.588, 2.965, 18.331], [4.356, 4.63, 18.994], [7.889, 5.819, 19.409], [9.931, 0.982, 22.628], [3.448, 2.816, 21.021], [9.935, 7.977, 22.632], [4.688, 7.968, 22.643], [9.888, 9.732, 24.586], [5.934, 4.478, 24.227], [8.521, 6.231, 23.121], [7.698, 5.267, 11.685], [7.406, 7.98, 22.835], [7.084, 2.729, 24.647], [7.08, 9.729, 24.644], [5.869, 2.172, 20.792], [5.375, 4.177, 20.592], [7.414, 1.141, 18.505], [2.157, 0.968, 22.824], [9.889, 6.226, 24.594], [4.627, 9.221, 14.449], [8.519, 2.732, 23.116], [3.274, 9.719, 23.122], [3.446, 9.66, 21.001], [4.868, 8.083, 20.588], [6.136, 6.23, 20.508], [9.932, 4.48, 22.631], [2.161, 7.966, 22.831], [7.406, 4.485, 22.836], [2.157, 4.467, 22.826], [0.075, 9.458, 18.851], [9.891, 2.728, 24.588], [5.937, 7.975, 24.23], [3.274, 2.72, 23.117], [8.616, 6.996, 16.171], [6.442, 1.271, 11.845], [7.906, 5.743, 17.127], [6.35, 7.565, 13.721], [4.7, 1.294, 13.531], [1.939, 9.417, 17.31], [2.502, 1.364, 18.988], [4.527, 0.385, 14.883], [6.547, 9.11, 17.9], [3.776, 5.692, 14.058], [4.365, 7.729, 18.738], [9.538, 3.434, 16.286], [3.595, 4.755, 16.562], [5.794, 1.824, 17.068], [0.861, 8.064, 17.907], [10.307, 4.618, 12.615], [2.184, 7.084, 17.225], [0.542, 3.412, 20.595], [5.88, 0.27, 16.243], [7.102, 2.956, 16.704], [4.579, 2.387, 16.092], [2.994, 0.186, 15.557]]}, "structure_after_r2SCAN": {"cell_angstrom": [10.5, 10.5, 30.0], "elements": "Si O O O O Si O Si O O O O O O O O Si O O O O Si Si O Si Si Si Si O O O O O O O O O Si O O O Si Si O O O Si O Si Si Si Si O O Si O O O O O O O Si Si O O Si Si O Si O O Hf O O O Hf O O Hf O Hf Hf Hf O O O Hf Hf Hf O O O O O O O O O O O Hf O Hf Hf O O O Hf Hf O Hf O Hf O O O O O Hf Hf O O O O O Hf O O O O Hf Hf O Hf O O O O O O O Hf Hf V Sr O Sr O O O V Sr O O O O V V O O Sr O O O O", "tags": "1111100110011010000000000111011101111111110010011001101101101011000000012121111111212112121212121221222211211111112122222122211122122111222212221111111111111111111111", "positions_angstrom": [[2.563, 9.649, 10.952], [8.282, 3.737, 13.726], [10.658, 1.225, 16.263], [2.303, 8.22, 10.26], [4.009, 10.336, 10.621], [8.188, 0.898, 6.996], [1.486, 5.811, 5.347], [3.907, 5.13, 12.524], [1.198, 7.079, 12.314], [5.612, 6.841, 7.343], [10.018, 4.666, 8.606], [8.979, 3.005, 11.255], [1.736, 8.298, 14.654], [2.063, 1.444, 7.967], [8.88, 8.984, 10.507], [3.98, 1.221, 6.018], [5.26, 0.381, 6.589], [0.76, 6.857, 7.662], [5.217, 0.581, 8.189], [10.128, 4.132, 6.1], [8.543, 2.496, 7.322], [6.962, 6.324, 8.142], [1.515, 7.2, 6.256], [6.756, 0.891, 6.184], [4.861, 9.972, 9.298], [2.099, 6.806, 11.0], [10.095, 1.87, 11.06], [0.544, 2.752, 15.908], [9.312, 0.175, 6.021], [6.505, 3.111, 10.329], [8.911, 6.422, 14.821], [5.352, 4.726, 11.953], [3.102, 7.544, 6.47], [10.146, 8.971, 12.988], [4.688, 7.373, 15.779], [2.239, 9.539, 12.512], [6.315, 9.533, 9.943], [1.169, 3.568, 12.864], [1.5, 0.103, 10.265], [10.322, 1.654, 9.46], [6.396, 5.661, 9.511], [4.661, 5.764, 15.538], [1.259, 4.335, 6.06], [4.125, 8.691, 8.604], [1.492, 5.733, 9.966], [7.865, 5.227, 7.276], [2.407, 1.551, 6.336], [7.542, 9.524, 12.729], [1.17, 8.464, 13.167], [0.943, 5.465, 8.483], [9.067, 4.085, 7.355], [7.794, 9.143, 9.313], [1.859, 2.862, 16.88], [0.387, 9.993, 7.886], [8.968, 9.575, 12.048], [1.002, 3.103, 14.392], [1.448, 0.438, 5.64], [9.343, 0.636, 11.774], [3.545, 6.357, 11.522], [7.754, 7.709, 8.575], [0.928, 2.304, 11.861], [8.077, 10.421, 8.341], [8.907, 4.236, 12.31], [6.51, 4.613, 10.769], [0.643, 8.482, 5.703], [5.111, 9.277, 6.264], [0.287, 9.986, 6.263], [4.492, 8.036, 7.148], [2.027, 2.975, 5.603], [0.948, 0.635, 8.887], [1.867, 4.512, 7.563], [2.653, 4.094, 12.498], [8.841, 10.075, 23.233], [9.214, 6.751, 21.148], [4.96, 10.068, 24.719], [9.737, 4.936, 19.178], [9.98, 8.531, 20.535], [10.478, 2.201, 18.98], [10.402, 7.956, 16.847], [3.222, 8.791, 15.818], [6.128, 10.274, 20.288], [4.443, 1.337, 20.523], [1.006, 1.314, 24.33], [3.402, 3.542, 18.008], [7.726, 1.326, 22.95], [1.236, 7.527, 19.532], [8.885, 10.084, 21.113], [6.257, 1.321, 24.344], [8.076, 4.598, 15.493], [3.598, 6.56, 23.239], [8.662, 8.114, 19.054], [2.151, 10.062, 24.758], [7.25, 4.355, 19.429], [4.96, 6.563, 24.721], [3.698, 6.799, 21.001], [2.152, 6.559, 24.758], [2.179, 4.772, 18.94], [7.405, 6.575, 24.772], [2.155, 3.06, 24.757], [8.88, 2.844, 20.999], [5.01, 4.819, 22.756], [1.008, 8.312, 24.335], [5.006, 1.316, 22.758], [1.007, 4.812, 24.334], [1.204, 1.018, 18.035], [5.143, 2.2, 18.592], [4.963, 3.071, 24.713], [7.752, 8.486, 16.008], [7.732, 1.284, 20.658], [3.292, 6.467, 19.063], [6.23, 5.352, 15.285], [8.872, 3.288, 18.547], [4.654, 4.936, 19.075], [8.185, 6.169, 19.551], [10.253, 1.326, 22.746], [3.743, 3.16, 21.122], [10.257, 8.32, 22.751], [5.01, 8.311, 22.761], [10.21, 10.075, 24.704], [6.257, 4.822, 24.346], [8.843, 6.575, 23.239], [7.847, 5.242, 11.606], [7.728, 8.323, 22.953], [7.406, 3.073, 24.766], [7.403, 10.073, 24.763], [6.157, 2.514, 20.896], [5.656, 4.525, 20.704], [7.76, 1.43, 18.666], [2.479, 1.312, 22.942], [10.212, 6.57, 24.712], [4.878, 9.448, 14.44], [8.841, 3.076, 23.235], [3.596, 10.062, 23.24], [3.744, 9.992, 21.109], [5.158, 8.415, 20.689], [6.429, 6.573, 20.644], [10.255, 4.823, 22.75], [2.484, 8.31, 22.949], [7.728, 4.828, 22.955], [2.48, 4.811, 22.944], [0.38, 9.792, 18.981], [10.214, 3.071, 24.706], [6.259, 8.319, 24.348], [3.596, 3.063, 23.236], [8.871, 7.303, 16.294], [6.652, 1.319, 11.794], [8.178, 6.058, 17.252], [6.555, 7.72, 13.936], [5.114, 1.549, 13.628], [2.172, 9.733, 17.359], [2.812, 1.68, 19.081], [4.872, 0.58, 14.938], [7.005, 9.591, 18.069], [4.022, 5.655, 14.03], [4.712, 8.036, 18.816], [9.809, 3.74, 16.392], [3.794, 5.051, 16.656], [6.042, 2.169, 17.136], [1.134, 8.388, 18.018], [10.468, 4.651, 12.551], [2.47, 7.421, 17.321], [0.861, 3.78, 20.732], [6.174, 0.595, 16.293], [7.373, 3.298, 16.897], [4.852, 2.76, 16.179], [3.327, 0.445, 15.611]]}, "run_times": ["melt and quench of 2 cells with the learned potential PET-MAD, 64 runs (166 atoms): 2,007 to 5,670 s each on 4 vCPUs (AMD EPYC, Intel Xeon).", "r²SCAN relaxation, 128 runs (166 atoms): 115 to 1,144 s each on 16 vCPUs (AMD EPYC, Intel Xeon).", "HSE06 single point, 4 runs (166 atoms): 723 to 1,045 s each on 16 vCPUs (AMD EPYC, Intel Xeon)."]}